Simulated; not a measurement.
{"step": "Al(CH3CH(CH2)CH3)(Me-amd)* → Al(CH3CH(CH2)CH3)* + Me-amd*", "abbreviations": {"CH3CH(CH2)CH3": "isobutyl, C4H9", "Me-amd": "N,N'-dimethylacetamidinate, C4H9N2"}, "face": "Ni₂Al₃(10-11)", "about": "Part of a network of reactions for the thermal atomic layer deposition of Ni2Al3 on itself. The slab was cut from the crystal at rev-vdW-DF2's lattice (a = 4.023, c = 4.895 Å), and is 8.5 Å thick, with its lowest 56% of atoms held and Al outermost. In rev-vdW-DF2 it had the lowest surface energy of 27 endings of 9 low-index faces that aren't polar, each in its smallest cell, at chemical potentials midway between those of the film's equilibria with its two neighbouring solids. In rev-vdW-DF2's tests of this slab with Cl, CO and an adatom, a finer k-mesh than the energies' moved an energy of adsorption by up to 0.01 eV (0.9%), a wider cell (where the site was the same) by 0.01 eV (0.9%), and more held layers by 0.04 eV (2.9%), where the percentages are of those energies' mean size.", "method": "Plane-wave PAW DFT in our DFT code. rev-vdW-DF2 made the structures and vibrations, from starts that learned potentials proposed, and r²SCAN+rVV10, optB88-vdW and RPBE are single points on those structures. optB88-vdW is close kin to rev-vdW-DF2, so their agreement shows little, and RPBE has no dispersion, so it binds large fragments too weakly. A star marks what is adsorbed. Each fragment is alone in its cell on a clean face, where a film that grows is crowded and rough. Energies are electronic, with no zero-point energy unless they say so. The slab is Al96Ni48, with its lowest 80 atoms held, in a cell of 1.93 nm² by 27.5 Å, with a dipole correction. Its k-mesh is 2×2 shifted for structures and 3×3 for energies, which are extrapolated from a Gaussian smearing of 0.2 eV. Each energy had a search for lower electronic states. rev-vdW-DF2's also tested for a magnet, and the other methods have spin only where it found one. Wavenumbers are with the slab held still, so by the reduced mass the stretch of a bond to one of its atoms is too low, by up to about half where that atom is much the lighter. Reactants and products are each at their lowest found, and apart, from runs that aren't among those timed here. Atoms count as bonded within 1.22 times the sum of their covalent radii plus 0.1 Å, and hollows of different stacking aren't told apart.", "search": "The learned potential PET-MAD began 32 scans, and refined the lowest, which it also tried at 24 other places. Another learned potential climbed from 32 copies of the lowest tops. DFT tried 2 of the lowest paths, and a lower one may exist. Moves between sites and conformers are taken to be faster than the step. One calculator jumped between all these structures, which is the likely cause of any warning on its trajectory's energy.", "known_errors": ["Against 15 barriers of small molecules on Ru, Rh, Ir and NiAl, derived from measurements (three are those of functionals that match molecular beams, one of them RPBE), the mean absolute error was 0.41 eV (46% of the mean size) in rev-vdW-DF2, 0.50 (55%) in r²SCAN+rVV10, 0.35 (39%) in optB88-vdW and 0.16 (18%) in RPBE. On average rev-vdW-DF2 put the 7 from the gas 0.56 eV (77%) too low, the 5 splittings on the surface 0.29 eV (31%) too low and the 3 recombinations 0.28 eV (22%) too high. In rev-vdW-DF2, 29 differences between them of over 0.2 eV (0.87 on average) were 58% off, and 86% had the right sign. So rev-vdW-DF2 missed our pass mark (0.2 eV and 25%, with differences under 50% off and 85% right in sign). RPBE met it. Trends between faces are barely tested. No measured case had a halogen, a precursor or a large ligand, or was on Mo or a silicide.", "In all 26 whole reactions that were checked against tabulated enthalpies (of metal halides, carbonyls and RuO₄), all four methods put the way from the gaseous precursor to the film too far uphill, by a mean 1.6 to 1.9 eV a molecule (47% to 57% of the mean size). Their spread doesn't show this error, and how it's shared among the steps is unknown.", "A random 162 steps were searched again on PET-MAD alone, about three times as hard and from another seed. In rev-vdW-DF2 its top was over 0.1 eV lower (about 14% of a typical barrier) in 24, and that much higher in 11. Only 10 of the lower ones were converged saddles that lead to the products, and those were at most 0.5 eV lower.", "As a test of the program alone, VASP made r²SCAN+rVV10 single points on the same structures for 1099 steps of smaller fragments without spin. Its barriers differed from our DFT code's by a mean 0.004 eV (0.6% of their mean size), and by at most 0.03."], "outcome": "The top is a saddle that was converged on DFT's forces, with a negative curvature along its mode. DFT relaxations from its two sides gave the structures before and after it. Those could stop at 0.05 eV/Å, so either may be a shelf and no true minimum. It's the highest point of a path of several stages, not all of which DFT followed.", "top_above_the_reactants_eV": {"rev-vdW-DF2": 0.83, "r²SCAN+rVV10": 0.93, "optB88-vdW": 0.89, "RPBE": 0.48, "range": "0.45 eV, 58% of their mean size (0.10 eV without RPBE)"}, "reaction_energy_eV": {"rev-vdW-DF2": 0.01, "r²SCAN+rVV10": -0.03, "optB88-vdW": 0.08, "RPBE": -0.54, "range": "0.62 eV, 376% of their mean size (0.11 eV without RPBE)", "signs": "differ, but only by RPBE's"}, "rates": {"about": "By transition-state theory, at kT/h over the highest in free energy of the top and the two sides, with no tunnelling, diffusion or count of equivalent paths. Where two fragments meet, a constant is per site, and is to be multiplied by both coverages. The adsorbate's atoms vibrate harmonically on a rigid slab, with imaginary modes and those under 50 cm⁻¹ raised to that, which understates the entropy of what is loosely bound.", "°C": [200, 300, 400], "forward": {"rev-vdW-DF2_zero_point_change_to_the_top_eV": 0.02, "rev-vdW-DF2_prefactor_over_the_top_at_300_°C_per_s": "9.5e+13", "log10_rate_constant_per_s": {"rev-vdW-DF2": [4.9, 6.5, 7.7], "r²SCAN+rVV10": [3.8, 5.6, 6.9], "optB88-vdW": [4.3, 6.0, 7.2], "RPBE": [8.6, 9.6, 10.3], "range": [4.8, 4.0, 3.4], "range_without_RPBE": [1.1, 0.9, 0.8]}}, "backward": {"rev-vdW-DF2_zero_point_change_to_the_top_eV": -0.01, "rev-vdW-DF2_prefactor_over_the_top_at_300_°C_per_s": "1.9e+12", "log10_rate_constant_per_s": {"rev-vdW-DF2": [3.7, 5.2, 6.3], "r²SCAN+rVV10": [2.1, 3.9, 5.2], "optB88-vdW": [3.8, 5.3, 6.3], "RPBE": [1.5, 3.4, 4.7], "range": [2.3, 1.9, 1.6], "range_without_RPBE": [1.7, 1.4, 1.1]}}}, "in_rev-vdW-DF2": {"apart": {"Al(CH3CH(CH2)CH3)(Me-amd)*": "Al to 3 Al; N to 1 Al (×2); C to 1 Al", "Al(CH3CH(CH2)CH3)*": "Al to 4 Al", "Me-amd*": "N to 1 Al (×2)"}, "along_the_path": {"before": {"eV_against_the_top_on_the_structures_mesh": -0.07, "parting_Al1–N19_Å": 2.12, "bonded": "Al to 2 Al; N to 1 Al (×2)"}, "top": {"eV_against_the_top_on_the_structures_mesh": 0.0, "parting_Al1–N19_Å": 2.61, "bonded": "Al to 2 Al; N to 1 Al (×2)"}, "after": {"eV_against_the_top_on_the_structures_mesh": -0.8, "parting_Al1–N19_Å": 4.23, "bonded": "Al to 4 Al; N to 1 Al (×2)"}}, "at_the_top": {"bonds_to_the_slab_Å": {"Al1–Al(s)": [2.5, 2.59], "N19–Al(s)": [2.01], "N25–Al(s)": [1.99]}, "own_bonds_Å": {"Al1–C2": 2.0, "C2–C5": 1.54, "C5–C7": 1.53, "C5–C11": 1.53, "C15–N19": 1.48, "N19–C20": 1.36, "C20–C21": 1.5, "C20–N25": 1.33, "N25–C26": 1.47}, "bader_charge_e": "not given, as its basins were doubtful", "work_function_eV": {"clean": 3.88, "with_it": 3.38}, "largest_move_of_a_slab_atom_Å": 0.41, "wavenumbers_cm-1": "106i 2i 41 45 72 86 87 103 107 115 153 170 197 213 221 233 247 249 272 279 313 351 357 372 416 432 519 553 605 613 625 799 807 901 928 935 951 984 1000 1020 1036 1078 1090 1103 1128 1136 1138 1151 1182 1299 1305 1333 1342 1354 1361 1379 1384 1403 1411 1428 1431 1435 1437 1437 1446 1447 1452 1463 1504 2869 2891 2898 2903 2907 2922 2932 2943 2963 2968 2976 2983 2990 2998 2998 3001 3029 3064", "structure_Å": "Al1 0.00 0.00 2.13; C2 -0.42 0.15 4.07; H3 0.48 0.01 4.70; H4 -1.08 -0.71 4.31; C5 -1.12 1.47 4.46; H6 -1.96 1.64 3.77; C7 -1.69 1.41 5.88; H8 -2.21 2.34 6.15; H9 -0.88 1.24 6.62; H10 -2.41 0.58 5.99; C11 -0.16 2.66 4.32; H12 0.22 2.74 3.29; H13 0.70 2.54 5.00; H14 -0.66 3.61 4.57; C15 2.62 -1.70 2.97; H16 2.19 -1.55 3.98; H17 3.64 -2.09 3.06; H18 2.01 -2.46 2.46; N19 2.57 -0.46 2.17; C20 3.02 0.68 2.76; C21 3.62 0.62 4.14; H22 4.17 -0.32 4.28; H23 4.32 1.45 4.30; H24 2.84 0.68 4.92; N25 2.90 1.84 2.12; C26 3.28 3.06 2.84; H27 2.84 3.10 3.85; H28 2.89 3.93 2.28; H29 4.37 3.18 2.91; Al(s) -0.30 1.52 0.06; Al(s) 0.04 -1.40 0.06; Al(s) 2.89 -0.79 0.21; Al(s) 2.37 2.00 0.21"}}, "notes": ["Whatever has over nine atoms other than H is in a wider cell than the rest. Each energy is taken against its own cell's clean slab."], "run_times": ["a search for a fragment's poses with the learned potential PET-MAD (173 atoms): 1,342 s on 16 vCPUs (AMD EPYC).", "a search for a step's saddles with the learned potential PET-MAD (173 atoms): 4,949 s on 16 vCPUs (Intel Xeon).", "rev-vdW-DF2 search for a saddle and its ends in our DFT code, with the learned potential PET-MAD choosing the steps, 2 runs (173 atoms): 1,251 to 4,641 s each on 16 vCPUs (AMD EPYC, Intel Xeon).", "rev-vdW-DF2 relaxation of a slab in our DFT code (144 atoms): 128 s on 16 vCPUs (Intel Xeon).", "rev-vdW-DF2 single point on a slab in our DFT code, with a search for lower electronic states, 2 runs (144 atoms): 99 to 707 s each on 16 vCPUs (AMD EPYC, Intel Xeon).", "r²SCAN+rVV10 single point on a slab in our DFT code, with a search for lower electronic states, 2 runs (144 to 173 atoms): 291 to 380 s each on 16 vCPUs (AMD EPYC, Intel Xeon).", "optB88-vdW single point on a slab in our DFT code, with a search for lower electronic states, 2 runs (144 to 173 atoms): 97 to 102 s each on 16 vCPUs (AMD EPYC).", "RPBE single point on a slab in our DFT code, with a search for lower electronic states, 2 runs (144 to 173 atoms): 76 to 92 s each on 16 vCPUs (AMD EPYC).", "searches for saddles and their ends with a learned potential, and not DFT (173 atoms): 18 s on one shared H100.", "a run of our DFT code that needed more memory (173 atoms): 912 s on 16 vCPUs (Intel Xeon).", "rev-vdW-DF2 single point on a slab in our DFT code, with a search for lower electronic states (173 atoms): 334 s on 32 vCPUs (AMD EPYC).", "rev-vdW-DF2 force constants of an adsorbate by finite differences in our DFT code, 5 runs (173 atoms): 1,260 to 2,791 s each on 16 vCPUs (AMD EPYC, Intel Xeon)."]}